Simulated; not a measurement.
{"material": "NbSi2", "space_group": "P6_222 (180)", "method": "Plane-wave PAW DFT in our DFT code, on a perfect, fully ordered crystal, which may really be disordered, or stable only at another pressure or temperature. The main method, r²SCAN, relaxed it at 0 K within its space group, and searched its primitive cell for a lower electronic or magnetic state. Its Fermi surface is in r²SCAN, PBEsol, LAK (the meta-GGA of Lebeda, Aschebrock and Kümmel), HSE06 and r²SCAN with spin–orbit coupling, all from that structure and any moments, with no further search. Spin–orbit coupling is left out unless it's named. The interpolated bands were cut into sheets at a row of energies, for a thermal mean at 295 K, and Chambers's formula was summed over the electrons' semiclassical orbits on them, without magnetic breakdown. Except in any section on phonons, the scattering isn't calculated. Every state is assumed to have either the same mean free path λ or the same relaxation time, whose size then cancels from the weak-field Hall coefficient.", "definitions": "The Hall tensor R is that of E = (R B) × J, and is negative for electrons. Its mean is a third of its trace. The Hall density is 1/|eR|, from that mean, and counts the carriers only for a single round pocket. ρλ is the resistivity times an equal path, and its mean is that of the mean conductivity. The Hall mobility is the size of the mean R over the mean resistivity, so in an anisotropic metal it mixes directions. It's left out where the anisotropy is extreme, or puts it above the mobility for every choice of axes. The ballistic conductance is per area of the named plane. x lies along a, y in the plane of a and b, and z at right angles to both.", "tests": "Our tests, as shares of a Hall tensor's largest component (or of 0.5e-10 m³/C, if that is more), for assumed scattering: in the main method, finer meshes and sheets moved about 4,000 metals' tensors at 0 K by a median 0.3%, about one in 100 by over 10%, and the worst by 56%. Our own sum over the triangles stands in for the orbits where the usual sheets failed, where ρλ differs over tenfold between directions, or where the tensors at 0 and 295 K lie very far apart. In PBEsol, VASP with BoltzTraP2 repeated 131 cells of up to 8 atoms within a median 2.5% for equal paths and 5% for equal times, though a tenth were over about 20% off, and the worst 73%. The finer settings moved the mean transverse magnetoresistance at 100 T nm by a median 0.3% of itself and up to 20%, where it's over 0.001%. HSE06's k-mesh is twice as coarse as the others', and neither it nor the phonons' meshes were tested.", "lab_check": "Our Hall coefficients missed their lab check, which was fixed beforehand for equal paths. In 15 nonmagnetic compounds at room temperature, two of them silicides and none an aluminide, the main method's differed from the measured ones by a median 59%, with one sign wrong, and 5 of 14 elements' signs were wrong too. For equal times the compounds' differed by 57%, with no sign wrong. With the phonons' own scattering they differed by 39%, with no sign wrong, in the 14 that gave a value. Most of the measurements are of films or were read off figures, and three doubtful ones were left out. Other studies of three of our worst misses, which we looked for only afterwards, differ from those used by up to tenfold and lie nearer to ours, so these figures may overstate our errors up to twofold.", "series": ["The Nb–Si system: Hall coefficients", "Crystals in P6_222 with 6 Si and 3 X in the primitive cell: Hall coefficients"], "doubts": ["Some of these results are doubtful; see the notes after them."], "with_the_phonons'_scattering": {"method": "The linearised Boltzmann equation was solved at 295 K, at each functional's own 0 K lattice and without spin–orbit coupling, with harmonic phonons and their couplings from density-functional perturbation theory. It leaves out thermal expansion, anharmonicity, defects and all other scattering. The mean free path is ρλ over the resistivity, averaged over three axes.", "by_method": {"r²SCAN": {"Hall_coefficient_1e-10_m3_C": {"field along a": -2.73, "field along c": 3.78, "mean": -0.555}, "resistivity_uohm_cm": {"along a": 39.9, "along c": 21.2, "mean": 30.8}, "mean_free_path_nm": 6.53, "Hall_mobility_cm2_V_s": 1.8, "cell_lengths_A": [4.794, 4.794, 6.582]}}, "the_resistivity's_lab_check": "This method missed its lab check. At room temperature the main method differed from the measured phonon-limited resistivities of 10 compounds by a factor of 1.6 on average (7 too low). Studies of one compound can differ by 70%. It differed from 16 less certain values, most of which include defects' resistance, by a factor of 1.9 on average (15 too low)."}, "Hall_coefficient_at_295_K_for_assumed_scattering_1e-10_m3_C": {"r²SCAN": {"equal_mean_free_paths": {"field along a": 1.18, "field along c": 4.77, "mean": 2.37}, "equal_relaxation_times": {"field along a": -2.08, "field along c": 3.05, "mean": -0.372}}, "PBEsol": {"equal_mean_free_paths": {"field along a": 1.28, "field along c": 3.52, "mean": 2.03}, "equal_relaxation_times": {"field along a": -2.01, "field along c": 2.71, "mean": -0.438}}, "LAK": {"equal_mean_free_paths": {"field along a": 1.07, "field along c": 5.01, "mean": 2.38}, "equal_relaxation_times": {"field along a": -2.1, "field along c": 3.06, "mean": -0.382}}, "HSE06": {"equal_mean_free_paths": {"field along a": 1.15, "field along c": 4.76, "mean": 2.35}, "equal_relaxation_times": {"field along a": -1.94, "field along c": 2.67, "mean": -0.404}}, "r²SCAN with spin–orbit coupling": {"equal_mean_free_paths": {"field along a": 1.19, "field along c": 4.57, "mean": 2.32}, "equal_relaxation_times": {"field along a": -2.07, "field along c": 2.93, "mean": -0.404}}}, "its_mean_for_equal_paths": {"sign": "All 5 methods with a value have it positive, though they share that assumption.", "range_across_methods_1e-10_m3_C": 0.35, "as_percent_of_their_mean_size": 15.0, "equal_times_give_the_opposite_sign_in": ["r²SCAN", "PBEsol", "LAK", "HSE06", "r²SCAN with spin–orbit coupling"]}, "by_band_in_r²SCAN_for_equal_paths": {"about": "The bands near the Fermi level, upwards in energy, but for those with next to no part. Two that a screw axis sticks together on a face of the zone count as one.", "bands": [{"percent_of_the_conductivity": 16.4, "part_of_the_mean_Hall_coefficient_1e-10_m3_C": 2.38}, {"percent_of_the_conductivity": 83.5, "part_of_the_mean_Hall_coefficient_1e-10_m3_C": 0.025}, {"percent_of_the_conductivity": 0.1, "part_of_the_mean_Hall_coefficient_1e-10_m3_C": -0.031}]}, "magnetoresistance": {"about": "The rise of the resistivity in a field, in % and to no finer than 0.001, for equal paths. It depends only on the field times the path. A mean is over fields and currents along x, y and z. These values have no lab check.", "transverse_mean": {"r²SCAN": {"100 T nm": 0.59, "1000 T nm": 26.0}, "PBEsol": {"100 T nm": 0.63, "1000 T nm": 27.0}, "LAK": {"100 T nm": 0.59, "1000 T nm": 26.0}, "HSE06": {"100 T nm": 0.57, "1000 T nm": 26.0}, "r²SCAN with spin–orbit coupling": {"100 T nm": 0.61, "1000 T nm": 26.0}}, "longitudinal_mean": {"r²SCAN": {"100 T nm": 0.46, "1000 T nm": 19.0}, "PBEsol": {"100 T nm": 0.49, "1000 T nm": 21.0}, "LAK": {"100 T nm": 0.45, "1000 T nm": 18.0}, "HSE06": {"100 T nm": 0.43, "1000 T nm": 18.0}, "r²SCAN with spin–orbit coupling": {"100 T nm": 0.46, "1000 T nm": 19.0}}, "in_r²SCAN_at_100_T_nm": {"field along x": {"current along x": 0.47, "current along y": 0.66, "current along z": 0.34}, "field along y": {"current along x": 0.66, "current along y": 0.47, "current along z": 0.34}, "field along z": {"current along x": 0.78, "current along y": 0.78, "current along z": 0.43}}}, "Fermi_surface": {"r²SCAN": {"rho_lambda_1e-16_ohm_m2": {"along a": 20.2, "along c": 20.1, "mean": 20.2}, "mean_speed_1e5_m_s": 4.91, "ballistic_conductance_1e15_S_m2": {"(0001)": 0.349, "(10-10)": 0.353, "(11-20)": 0.365, "(10-11)": 0.38}}, "PBEsol": {"rho_lambda_1e-16_ohm_m2": {"along a": 20.2, "along c": 19.4, "mean": 20.0}, "mean_speed_1e5_m_s": 4.55, "ballistic_conductance_1e15_S_m2": {"(0001)": 0.359, "(10-10)": 0.355, "(11-20)": 0.365, "(10-11)": 0.382}}, "LAK": {"rho_lambda_1e-16_ohm_m2": {"along a": 20.0, "along c": 20.5, "mean": 20.2}, "mean_speed_1e5_m_s": 5.06, "ballistic_conductance_1e15_S_m2": {"(0001)": 0.343, "(10-10)": 0.354, "(11-20)": 0.368, "(10-11)": 0.379}}, "HSE06": {"rho_lambda_1e-16_ohm_m2": {"along a": 20.2, "along c": 20.7, "mean": 20.4}, "mean_speed_1e5_m_s": 5.7, "ballistic_conductance_1e15_S_m2": {"(0001)": 0.34, "(10-10)": 0.349, "(11-20)": 0.364, "(10-11)": 0.376}}, "r²SCAN with spin–orbit coupling": {"rho_lambda_1e-16_ohm_m2": {"along a": 20.2, "along c": 20.1, "mean": 20.2}, "mean_speed_1e5_m_s": 4.9, "ballistic_conductance_1e15_S_m2": {"(0001)": 0.348, "(10-10)": 0.353, "(11-20)": 0.364, "(10-11)": 0.379}}}, "at_0_K": {"Hall_coefficient_1e-10_m3_C": {"r²SCAN": {"equal_mean_free_paths": {"field along a": 1.08, "field along c": 5.24, "mean": 2.47}, "equal_relaxation_times": {"field along a": -2.03, "field along c": 3.26, "mean": -0.265}}}, "largest_change_of_a_component_with_finer_meshes_and_sheets_in_r²SCAN": {"equal_mean_free_paths": {"1e-10_m3_C": 0.011, "percent_of_the_largest_component": 0.2}, "equal_relaxation_times": {"1e-10_m3_C": 0.026, "percent_of_the_largest_component": 0.8}}}, "copper_calculated_likewise": {"Hall_coefficient_at_295_K_1e-10_m3_C": {"with_the_phonons'_scattering": {"r²SCAN": -0.399, "PBEsol": -0.389, "RPBE": -0.477}, "equal_mean_free_paths": {"r²SCAN": -0.357, "PBEsol": -0.358, "LAK": -0.35, "HSE06": -0.375}, "equal_relaxation_times": {"r²SCAN": -0.452, "PBEsol": -0.453, "LAK": -0.444, "HSE06": -0.472}}, "transverse_magnetoresistance_at_100_T_nm_percent": {"r²SCAN": 0.027, "PBEsol": 0.027, "LAK": 0.027, "HSE06": 0.028}}, "structure_in_r²SCAN": {"conventional_cell": {"lengths_A": [4.7945, 4.7945, 6.5815], "angles_deg": [90.0, 90.0, 120.0]}, "primitive_vectors_A": [[4.7945, 0.0, 0.0], [-2.3972, 4.1521, 0.0], [0.0, 0.0, 6.5815]], "fractional_sites": [["Nb", 0.0, 0.5, 0.1667], ["Nb", 0.5, 0.5, 0.8333], ["Nb", 0.5, 0.0, 0.5], ["Si", 0.8415, 0.683, 0.5], ["Si", 0.1585, 0.8415, 0.8333], ["Si", 0.683, 0.8415, 0.1667], ["Si", 0.1585, 0.317, 0.5], ["Si", 0.8415, 0.1585, 0.8333], ["Si", 0.317, 0.1585, 0.1667]]}, "notes_on_the_results": {"doubts": ["The mean Hall coefficient's sign depends on the scattering: r²SCAN's for equal paths is the opposite of that for equal times and the phonons' own scattering in r²SCAN, and so may be wrong."]}, "run_times": ["r²SCAN relaxation of the crystal, with a search for lower electronic states, in our DFT code (9 atoms): 73 s on 16 vCPUs (AMD EPYC).", "r²SCAN Fermi sheets at 295 K, with their orbits in a magnetic field, in our DFT code (9 atoms): 35 s on 16 vCPUs (AMD EPYC).", "r²SCAN Fermi sheets at 0 K, with their orbits in a magnetic field, in our DFT code, 2 runs (9 atoms): 19 to 21 s each on 16 vCPUs (AMD EPYC, Intel Xeon).", "PBEsol Fermi sheets at 295 K, with their orbits in a magnetic field, in our DFT code (9 atoms): 28 s on 16 vCPUs (AMD EPYC).", "LAK Fermi sheets at 295 K, with their orbits in a magnetic field, in our DFT code (9 atoms): 47 s on 16 vCPUs (Intel Xeon).", "HSE06 Fermi sheets at 295 K, with their orbits in a magnetic field, in our DFT code (9 atoms): 70 s on 16 vCPUs (Intel Xeon).", "r²SCAN with spin–orbit coupling Fermi sheets at 295 K, with their orbits in a magnetic field, in our DFT code (9 atoms): 74 s on 16 vCPUs (AMD EPYC).", "r²SCAN phonons and their Hall coefficient, in our DFT code (9 atoms): 1,970 s on 32 vCPUs (AMD EPYC 9755)."]}